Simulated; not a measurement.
{"formula": "Au2AlSn", "space_group": "R-3m", "property": "Mössbauer parameters", "of": {"nucleus": "119Sn"}, "method": {"name": "r²SCAN", "program": "dft", "known_error": "In our tests its isomer shifts missed 27 measured ones by 0.12 mm/s on average, and its splittings were typically a quarter off, and too large for tin(II)."}, "notes": ["The parameters are for atoms at rest. Velocities are for the γ ray of 23.87 keV. The splitting has the sign of eQVzz, for the excited level's tabulated quadrupole moment Q of −132 mb (Stone, IAEA, INDC(NDS)-0833, 2021).", "The isomer shift is against CaSnO₃ or SnO₂, from the density at the nucleus by a straight line that is fitted to the measured shifts of 27 sites. How well it ranks similar crystals hasn't been tested.", "Spin–orbit coupling is left out, which can move the gradients at and beside Au and Sn. In our tests it moved some heavy elements' by next to nothing, and Bi's in Bi₂Se₃ by over half."], "values": {"sites": {"Sn": {"isomer_shift_mm_per_s": 2.56, "quadrupole_splitting_mm_per_s": 0.7, "Vzz_1e21_V_per_m2": -8.5, "asymmetry": 0, "Vzz_axis": "along c"}}}, "structure": {"cell": {"a": 3.334, "c": 24.423}, "sites": [["Au", "6c", 0, 0, 0.2601], ["Al", "3a", 0, 0, 0], ["Sn", "3b", 0, 0, 0.5]], "relaxed_in": "r²SCAN", "starting_structure": "a calculated one from the Alexandria database"}, "ground_state": {"method": "r²SCAN", "program": "dft", "energy_above_hull_meV_per_atom": 106, "magnetic_order": "none"}, "notes_on_the_results": {"notes": ["By Löwdin's projections, Sn's valence shell holds 1.68 s and 2.63 p electrons, of which the p orbital along the axis of Vzz holds 1.03 electrons, and the two across it 0.80 each on average. These counts move charge from anions to cations, so they compare only between sites with like neighbours, and to about 0.03 electron. In our tests such counts followed large changes of a gradient, but not always those of about 10%. In a few test crystals an s electron was worth about +3.6 mm/s of shift, and a p electron −0.4."]}, "run_times": {"this_property": ["r²SCAN single point with electric field gradients, 2 runs (4 atoms): 5 s (5,776 k-points) and 27 s (15,125 k-points) on 16 vCPUs.", "r²SCAN single point (4 atoms, 3,200 k-points): 34 s on 4 vCPUs (Intel Xeon).", "Together these used 11 vCPU-minutes."]}}